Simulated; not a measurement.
{"formula": "NiPtAs4", "space_group": "P2_1/c", "property": "relaxed structure and formation energy", "method": {"name": "r²SCAN", "program": "dft", "known_error": "On compounds other than oxides and halides in our tests, it missed measured formation enthalpies by 0.06 eV per atom and volumes by 1.6% on average. Its competing phases and elements may have used any of our builds. Put on one zero, their energies agreed within 0.13 meV per atom in nine of ten, but about one magnetic run in fifty ended in another state."}, "notes": ["A learned potential took the relaxation's first steps, and DFT finished it. No distortion of lower symmetry was looked for, except any that an order of spins or orbitals brings, so the crystal may be unstable against one.", "The values with spin–orbit coupling rest on a further run, with no atom moved. All the others leave it out.", "The hull is built from a list of measured and predicted phases of these elements, in the same method. Most of those were relaxed by a learned potential and then loosely by DFT, which in a few left the potential's cell as it was.", "In our tests the cohesive energies of 22 transition metals missed by 0.4 eV per atom on average, and a compound carries its elements' errors in proportion.", "The states at the Fermi level are averaged over about 0.1 eV.", "A label such as As1 counts that element's sites, in the structure's order.", "The formation energy is relative to ferromagnetic fcc Ni, fcc Pt and black As (not its usual form).", "Our list of phases has no other structure of this formula, so none was compared."], "structure": {"cell": {"a": 5.885, "b": 5.89, "c": 5.895, "beta": 89.99}, "sites": [["Ni", "2a", 0, 0, 0], ["Pt", "2d", 0.5, 0, 0.5], ["As", "4e", 0.1109, 0.1246, 0.377], ["As", "4e", 0.3729, 0.6122, 0.3866]], "relaxed_in": "r²SCAN", "before_relaxation": {"source": "a calculated one from the Alexandria database", "space_group": "P2_1/c", "cell": {"a": 5.935, "b": 5.94, "c": 5.944, "beta": 90.01}, "sites": [["Ni", "2a", 0, 0, 0], ["Pt", "2d", 0.5, 0, 0.5], ["As", "4e", 0.1112, 0.1262, 0.3759], ["As", "4e", 0.3713, 0.6127, 0.386]]}}, "values": {"formation_energy_eV_per_atom": -0.412, "energy_above_hull_meV_per_atom": 24, "cohesive_energy_eV_per_atom": 4.05, "band_gap_eV": 0.0, "states_at_fermi_level_per_eV_per_atom": 0.1, "unenhanced_sommerfeld_coefficient_mJ_per_K2_per_mol_of_atoms": 0.23, "density_g_per_cm3": 9.0, "volume_Å3_per_atom": 17.03, "magnetic_order": "none", "formation_energy_with_spin_orbit_eV_per_atom": -0.411, "band_gap_with_spin_orbit_eV": 0.0, "states_at_fermi_level_with_spin_orbit_per_eV_per_atom": 0.09, "dimensions_of_bonding": 3, "is_polar": false, "nearest_neighbours_Å": {"Ni–As": 2.39, "Pt–As": 2.49}, "neighbours": {"Ni": "6 As (2 at 2.39, 2 at 2.42 and 2 at 2.43 Å) [NiAs₆ octahedron, angles 85 to 95°]", "Pt": "6 As (4 at 2.49 and 2 at 2.51 Å) [PtAs₆ octahedron, angles 85 to 95°]", "As1": "2 Ni at 2.42 and 2.43 Å, 1 As at 2.44 Å and 1 Pt at 2.51 Å", "As2": "1 Ni at 2.39 Å, 1 As at 2.40 Å and 2 Pt at 2.49 Å"}, "lowest_mixture_of_other_formulas": [{"formula": "NiAs2", "space_group": "Pnnm", "share_of_atoms": 0.5, "formation_energy_eV_per_atom": -0.28, "structure_is_from": "the Materials Project"}, {"formula": "PtAs2", "space_group": "Pa-3", "share_of_atoms": 0.5, "formation_energy_eV_per_atom": -0.592, "structure_is_from": "the Materials Project"}], "energy_above_that_mixture_meV_per_atom": 24}, "notes_on_the_results": {"notes": ["Through its 6 As, Ni shares corners with 4 Ni (Ni–As–Ni 119°) and 8 Pt. Through its 6 As, Pt shares corners with 8 Ni and 4 Pt (Pt–As–Pt 113°).", "The relaxed crystal is itself among the listed phases, one from Alexandria.", "No lower state came from starting with parallel spins.", "It has no gap, as the valence and conduction bands overlap, by at least 0.44 eV.", "With spin–orbit coupling it has no gap, as the valence and conduction bands overlap by at least 0.43 eV. Without it there is none, as they overlap by at least 0.44 eV. The two overlaps come from different k-points, so a change in them needn't all be the coupling's."]}, "run_times": {"relaxation_and_ground_state": ["The learned potential PET-OMat, first guess at the structure, which DFT may not use (12 atoms): 11 s on 4 vCPUs (AMD EPYC).", "r²SCAN single point, 2 runs (12 atoms): 11 s (48 k-points, spin-polarised) and 12 s (150 k-points, light settings) on 4 vCPUs (AMD EPYC).", "r²SCAN single point, 3 runs (12 atoms): from 9 s (420 k-points) to 14 s (150 k-points, spin-polarised, light settings) on 16 vCPUs, summing to 36 s.", "r²SCAN relaxation (12 atoms, 200 k-points, 6 steps): 9 s on 16 vCPUs (AMD EPYC).", "r²SCAN single point with band energies, 3 runs (12 atoms, 250 k-points): from 7 s (bands at 15 k-points) to 28 s (bands at 1,045 k-points) on 16 vCPUs (AMD EPYC), summing to 47 s.", "r²SCAN single point with density of states (12 atoms, 5×5×5 k-mesh, 10×10×10 k-mesh for the density of states): 21 s on 16 vCPUs (Intel Xeon).", "r²SCAN+SOC single point with density of states (12 atoms, 5×5×5 k-mesh, 10×10×10 k-mesh for the density of states): 84 s on 16 vCPUs (Intel Xeon).", "r²SCAN+SOC single point with band energies (12 atoms, 5×5×5 k-mesh, bands at 14 k-points): 12 s on 16 vCPUs (AMD EPYC).", "Together these used 58 vCPU-minutes."]}}